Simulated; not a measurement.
{"formula": "AlAs", "crystal": "AlAs", "space_group": "F-43m", "property": "how much a point defect lowers the lattice thermal conductivity", "of": {"defect": "a vacancy on Al's site", "site": "4a (0, 0, 0)", "charge": -3, "unpaired_electrons": 0, "masses_amu": {"Al": 27.0}, "1e20_per_cm3_as_percent_of_the_atoms": 0.23}, "series": ["Defects on Al's site in AlAs, at a charge of −3, as scatterers of heat", "A vacancy on Al's site in AlAs, at each charge, as a scatterer of heat", "A vacancy on Al's site in different crystals, at a charge of −3, as a scatterer of heat"], "method": {"programs": "VASP 6.6.1 for the forces, phono3py 4.13 for three-phonon scattering and the Boltzmann equation, FourPhonon 1.3 for four-phonon scattering, and our own scripts for the sum over the three lowest branches, isotope scattering (by Tamura's formula), relaxations, force constants and T-matrix", "steps": ["The defect was relaxed in r²SCAN from only 3 starting structures, which ended within 0.01 eV of each other, and the lowest was kept, so a lower structure may have been missed. Its charge and spin were chosen to give a closed shell, and we haven't checked that this charge is the stable one at any Fermi level.", "It was relaxed in r²SCAN in supercells of 64 and 216 sites, and from r²SCAN's structure in HSE06 and in PBEsol in 64, each at that method's own lattice constants, in a uniform background charge. Since one k-point can distort a defect in the small supercell, r²SCAN relaxed it there with 4 symmetric ones, and the force that one alone then leaves was taken out of the other two methods' relaxations. Its distances and stretching constants are given for the large supercell in r²SCAN, and for the small one in the other two.", "In each of those, force constants were calculated for the first neighbours of the vacant site, and for any far-moved or spin-bearing atoms and their neighbours, by moves of ±0.02 Å, with symmetry used for equivalent atoms. In r²SCAN's small supercell that was done for the nearest 16 atoms, out to about the second neighbours, and every method takes the outer ones' part from there. HSE06 and PBEsol take the change from the small supercell to the large one from r²SCAN. Further out, to about 11 Å, the change in the force constants comes from the defect's strain and the pure crystal's third-order constants.", "Each phonon's rate of scattering is the T-matrix's, which holds to all orders for one defect in an endless crystal (after Mingo and others, 2010). It's averaged over the defect's orientations, multiplied by the concentration, and added to the phonon's other rates. A rate that is given for a frequency is a weighted mean over the phonons within about 12% of it, each scaled to it as the fourth power (or within about 20% and as the square, for the pure crystal's). So near a sharp resonance it can be far from the rate at that very frequency. Mass and bonds interfere, so their separate parts don't add up to the whole. A resonance here is a frequency at which one scattering channel's phase shift rises through an odd multiple of π/2, where that channel scatters as strongly as it can. It may be sharp or very broad, and is counted only if the shift goes on by at least 0.1π before it falls back. The shifts are found with the crystal's spectrum smoothed over about 0.2% of its highest frequency, so a resonance that needs a sharper feature of that spectrum, such as a flat band's edge, isn't counted. In 200 tests on coarser grids of frequencies and wavevectors, 96% gave the same result within 3%. In the others the lowest resonance moved by up to 60%, or was found on only one grid.", "The pure crystal was relaxed in each method, at 0 K and with no thermal expansion. HSE06's was relaxed in r²SCAN with the hybrid's change in the forces and stress added, as found in a supercell of 64 atoms.", "Its harmonic force constants come from moving each atom by ±0.02 Å, in r²SCAN in a supercell of 216 atoms. HSE06's and PBEsol's are those, plus the method's own difference from r²SCAN in 64 atoms. Each supercell has one k-point, away from Γ, and a cutoff of 420 eV. The dipoles' long-range part has VASP's Born charges in PBEsol, and the electronic permittivity in r²SCAN from our DFT code. It's multiplied by 0.99 in HSE06 and 0.89 in PBEsol, as fitted to their distant force constants.", "Its third- and fourth-order constants were fitted to the forces in small, randomly shaken supercells, in r²SCAN and in PBEsol. HSE06 has no fit of its own. It takes r²SCAN's, with the third order multiplied by 1.01, the ratio of the two methods' cubic forces in one shaken supercell.", "The conductivity is the lattice's alone, with three-phonon, four-phonon and natural isotope scattering, and is a mean over directions unless one is named. Relaxation times were summed over a mesh of 29,791 wavevectors, except in the three lowest branches, which our own script summed over 6,000 distinct ones that crowd towards Γ. There the three- and four-phonon rates are interpolated, with the three-phonon ones near Γ calculated on meshes two and four times as fine. For longer waves than were calculated, both are taken to fall as the square of the frequency. What the full solution of the Boltzmann equation adds to the relaxation times' result was taken from a mesh of 9,261 wavevectors, and the tunnelling between branches was added."], "known_error": "This method missed our pass mark against measurements at 300 K. For 11 impurities that give few free carriers, r²SCAN's added thermal resistivity is typically off by a factor of 1.6, either way, where the mark was 1.5. The worst three are off by 2.5 to 3, and the conductivity itself typically by 22%. Of 21 pairs of their samples that differ clearly, 15 are in the right order. A twelfth impurity gave no result. It's much worse for dopants that give free carriers. For five in Si, 3C-SiC and GaN, the measured added resistivity is typically four times r²SCAN's, and can be far more, probably because the carriers' own scattering is left out. So these values aren't those of a crystal with that many free carriers. The change in the force constants is cut off beyond the nearest atoms, in every method alike. Against r²SCAN's own forces for a frozen sound wave, on ten dopants, that put the bonds' part of the scattering off by about 10% in the middle of the acoustic band, and by a typical factor of 1.5 (2.7 at worst) at the lowest frequencies tested, either way. Against published calculations of 12 defects, r²SCAN's added resistivity is within 40% for nine. For three shallow dopants it's about two to four times smaller than theirs, which we haven't explained."}, "results": {"r²SCAN": {"mean_conductivity_at_300_K_without_free_carriers_W_per_m_K": {"pure": 99.9, "1e17 per cm³": 99.3, "1e18 per cm³": 93.9, "1e19 per cm³": 68.4, "1e20 per cm³": 29.6, "1e21 per cm³": 9.84}, "defects_per_cm3_that_lower_it_by": {"a tenth": 1.8e+18, "half": 2.8e+19}, "with_1e20_defects_per_cm3": {"fall_at_300_K_percent": 70, "added_thermal_resistivity_at_300_K_m_K_per_kW": 24, "other_conductivities_W_per_m_K": {"at 200 K": {"pure": 173, "with_defects": 39.9}, "at 400 K": {"pure": 68.4, "with_defects": 24.3}, "at 600 K": {"pure": 39.9, "with_defects": 18.2}, "with boundaries that limit free paths to 20 nm, at 300 K": {"pure": 9.52, "with_defects": 6.15}, "with boundaries that limit free paths to 100 nm, at 300 K": {"pure": 27.6, "with_defects": 11.5}, "with boundaries that limit free paths to 1000 nm, at 300 K": {"pure": 68.7, "with_defects": 19.3}}, "below_which_half_of_the_heat_is_carried_by_relaxation_times_at_300_K": {"frequency_THz": {"pure": 2.5}, "free_path_nm": {"pure": 350}}, "mean_scattering_rates_of_phonons_at_300_K_per_ns": {"0.5 THz": {"by_the_defects": 0.06, "in_the_pure_crystal": 1.0}, "1 THz": {"by_the_defects": 1.1, "in_the_pure_crystal": 3.3}, "1.5 THz": {"by_the_defects": 7.1, "in_the_pure_crystal": 4.8}, "2 THz": {"by_the_defects": 35, "in_the_pure_crystal": 7.1}, "3 THz": {"by_the_defects": 99, "in_the_pure_crystal": 18}, "4 THz": {"by_the_defects": 81, "in_the_pure_crystal": 54}}}, "lowest_resonance": {"frequency_THz": 3.3}, "the_neighbours_of_the_empty_site": [{"to": "4 As", "distance_Å": 2.25}], "Al's_neighbours_in_the_pure_crystal": [{"to": "4 As", "distance_Å": 2.46, "stretching_constant_eV_per_Å2": 5.8}]}, "HSE06": {"mean_conductivity_at_300_K_without_free_carriers_W_per_m_K": {"pure": 99.6, "1e17 per cm³": 98.9, "1e18 per cm³": 93.4, "1e19 per cm³": 67.3, "1e20 per cm³": 28.4, "1e21 per cm³": 9.23}, "defects_per_cm3_that_lower_it_by": {"a tenth": 1.8e+18, "half": 2.6e+19}, "with_1e20_defects_per_cm3": {"fall_at_300_K_percent": 71, "added_thermal_resistivity_at_300_K_m_K_per_kW": 25, "other_conductivities_W_per_m_K": {"at 200 K": {"pure": 173, "with_defects": 38.0}, "at 400 K": {"pure": 68.3, "with_defects": 23.4}, "at 600 K": {"pure": 40.2, "with_defects": 17.6}, "with boundaries that limit free paths to 20 nm, at 300 K": {"pure": 9.58, "with_defects": 6.09}, "with boundaries that limit free paths to 100 nm, at 300 K": {"pure": 27.6, "with_defects": 11.2}, "with boundaries that limit free paths to 1000 nm, at 300 K": {"pure": 68.2, "with_defects": 18.6}}, "below_which_half_of_the_heat_is_carried_by_relaxation_times_at_300_K": {"frequency_THz": {"pure": 2.5}, "free_path_nm": {"pure": 360}}, "mean_scattering_rates_of_phonons_at_300_K_per_ns": {"0.5 THz": {"by_the_defects": 0.066, "in_the_pure_crystal": 1.1}, "1 THz": {"by_the_defects": 1.2, "in_the_pure_crystal": 3.3}, "1.5 THz": {"by_the_defects": 8.2, "in_the_pure_crystal": 4.5}, "2 THz": {"by_the_defects": 43, "in_the_pure_crystal": 7.2}, "3 THz": {"by_the_defects": 100, "in_the_pure_crystal": 19}, "4 THz": {"by_the_defects": 82, "in_the_pure_crystal": 46}}}, "lowest_resonance": {"frequency_THz": 3.2}, "the_neighbours_of_the_empty_site": [{"to": "4 As", "distance_Å": 2.25}], "Al's_neighbours_in_the_pure_crystal": [{"to": "4 As", "distance_Å": 2.46, "stretching_constant_eV_per_Å2": 5.9}]}, "PBEsol": {"mean_conductivity_at_300_K_without_free_carriers_W_per_m_K": {"pure": 70.6, "1e17 per cm³": 70.3, "1e18 per cm³": 67.5, "1e19 per cm³": 52.0, "1e20 per cm³": 23.9, "1e21 per cm³": 7.95}, "defects_per_cm3_that_lower_it_by": {"a tenth": 2.5e+18, "half": 3.8e+19}, "with_1e20_defects_per_cm3": {"fall_at_300_K_percent": 66, "added_thermal_resistivity_at_300_K_m_K_per_kW": 28, "other_conductivities_W_per_m_K": {"at 200 K": {"pure": 122, "with_defects": 32.0}, "at 400 K": {"pure": 48.3, "with_defects": 19.4}, "at 600 K": {"pure": 28.2, "with_defects": 14.3}, "with boundaries that limit free paths to 20 nm, at 300 K": {"pure": 8.2, "with_defects": 5.31}, "with boundaries that limit free paths to 100 nm, at 300 K": {"pure": 21.5, "with_defects": 9.42}, "with boundaries that limit free paths to 1000 nm, at 300 K": {"pure": 47.8, "with_defects": 15.5}}, "below_which_half_of_the_heat_is_carried_by_relaxation_times_at_300_K": {"frequency_THz": {"pure": 2.1}, "free_path_nm": {"pure": 310}}, "mean_scattering_rates_of_phonons_at_300_K_per_ns": {"0.5 THz": {"by_the_defects": 0.096, "in_the_pure_crystal": 1.4}, "1 THz": {"by_the_defects": 1.9, "in_the_pure_crystal": 3.4}, "1.5 THz": {"by_the_defects": 14, "in_the_pure_crystal": 5.1}, "2 THz": {"by_the_defects": 72, "in_the_pure_crystal": 14}, "3 THz": {"by_the_defects": 88, "in_the_pure_crystal": 35}, "4 THz": {"by_the_defects": 84, "in_the_pure_crystal": 43}}}, "lowest_resonance": {"frequency_THz": 3.2}, "the_neighbours_of_the_empty_site": [{"to": "4 As", "distance_Å": 2.19}], "Al's_neighbours_in_the_pure_crystal": [{"to": "4 As", "distance_Å": 2.46, "stretching_constant_eV_per_Å2": 5.8}]}}, "agreement": "At 300 K, 1e20 of these defects per cm³ lower the mean conductivity by 70% in r²SCAN, 71% in HSE06 and 66% in PBEsol. So the methods agree closely on the added resistivity, whose largest value is 1.17 times the smallest. The lowest resonance is at 3.3 THz in r²SCAN, 3.2 THz in HSE06 and 3.2 THz in PBEsol.", "structure": {"host": {"cell_in_Å": {"r²SCAN": {"a": 5.677}, "HSE06": {"a": 5.676}, "PBEsol": {"a": 5.682}}, "sites_in_r²SCAN": [["Al", "4a", 0.0, 0.0, 0.0], ["As", "4c", 0.25, 0.25, 0.25]], "starting_structure": "a measured one from the Crystallography Open Database"}, "nearby_atoms_in_r²SCAN_in_Å_from_the_empty_site_with_x_along_a_and_y_in_the_plane_of_a_and_b": [["As", -1.29, -1.29, 1.29], ["As", 1.3, 1.3, 1.3], ["As", -1.3, 1.3, -1.3], ["As", 1.3, -1.3, -1.3], ["Al", 2.76, 2.76, 0.09], ["Al", -2.76, -2.76, 0.08], ["Al", -2.77, 0.09, -2.77], ["Al", -0.09, 2.76, -2.76], ["Al", 2.77, 0.09, 2.77], ["Al", -0.08, -2.76, 2.76], ["Al", 2.77, -2.77, -0.09], ["Al", 0.09, -2.77, -2.77], ["Al", 2.76, -0.09, -2.76], ["Al", -2.77, 2.77, -0.09], ["Al", -2.76, -0.08, 2.76], ["Al", 0.09, 2.77, 2.77]]}, "notes": {"on all the methods": ["These values are for this defect alone, spread at random, with no clusters or precipitates. The higher concentrations may be far more than the crystal can dissolve.", "A charged defect comes with free carriers or with other defects that balance its charge, and their own scattering is left out, as is any heat that carriers conduct. For a shallow dopant, the free carriers can scatter more than the dopant does.", "The charge's pull on the ions is included only within the supercell. In 16 tests in r²SCAN, carrying it on to 11 Å by Coulomb's law typically raised the added resistivity by about 10% (from −4 to +21%), so it's probably a little low here, unless other charges screen that pull. The rates at the lowest frequencies typically rose by half, and at most nearly threefold, while some others fell. In 56 more tests it moved the lowest resonance by over 10% in about a tenth, and at most by a factor of two.", "Spin–orbit coupling is left out.", "In r²SCAN, the added resistivity at 1e20 per cm³ changes by 1.2% without the finest mesh of wavevectors, by relaxation times, and by 25% if the second neighbours' own force constants come from the strain alone. So the change in the bonds reaches far, and some of it probably lies beyond the atoms that were moved.", "The pure crystal's own force constants and scattering rates were calculated once beforehand, in 100 core-hours, which the runs below leave out.", "VASP prints its BRMIX warning once in a charged cell's first, rough run, since that starts from neutral atoms' density. That one is harmless."], "on PBEsol": ["Left free, it lost some of the symmetry of r²SCAN's structure in the small supercell, but gained only 1 meV by that. The single k-point lacks that symmetry too and is the likely cause, so it was relaxed again with the symmetry held, and that is the structure used."]}, "run_times": ["r²SCAN relaxation in VASP, 4 runs (63 to 215 atoms): 271 to 734 s each on 32 vCPUs (AMD EPYC, Intel Xeon).", "r²SCAN relaxation in VASP (63 atoms): 56 s on 16 vCPUs (AMD EPYC).", "r²SCAN force constants in VASP (63 atoms): 369 s on 16 vCPUs (AMD EPYC).", "the change in the force constants, and the supercell's stability, 4 runs: 1 to 2 s each on 4 vCPUs (AMD EPYC, Intel Xeon).", "r²SCAN force constants in VASP (215 atoms): 825 s on 32 vCPUs (Intel Xeon).", "the T-matrix, and the Boltzmann equation in phono3py, 3 runs: 245 to 385 s each on 16 vCPUs (AMD EPYC, Intel Xeon).", "the scattering's phase shifts, for any resonances, 3 runs: 85 to 120 s each on 16 vCPUs (AMD EPYC, Intel Xeon).", "HSE06 relaxation in VASP (63 atoms): 312 s on 16 vCPUs (Intel Xeon).", "HSE06 force constants in VASP (63 atoms): 493 s on 16 vCPUs (AMD EPYC).", "PBEsol relaxation in VASP, 2 runs (63 atoms): 77 to 85 s each on 16 vCPUs (AMD EPYC).", "PBEsol force constants in VASP (63 atoms): 95 s on 16 vCPUs (Intel Xeon)."]}